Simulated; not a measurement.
{"formula": "Na2In2GeSe6", "space_group": "Cc", "property": "relaxed structure and ground state", "method": {"name": "PBEsol", "program": "dft", "in_general": "The crystal is relaxed with density functional theory in a plane-wave PAW code, using PBEsol, a GGA functional, with spin. DFT starts from a learned potential's guess (PET-MAD or PET-OMat) where that lies near the starting structure, and from the starting structure too where the guess goes far. A few collinear magnetic orders are tried wherever a moment survives, and the relaxation keeps the starting symmetry unless such an order lowers it. All this is at 0 K, for perfectly ordered crystals, without zero-point energy, spin–orbit coupling, a Hubbard U or long-range dispersion forces."}, "structure": {"cell": {"a": 12.614, "b": 8.227, "c": 12.787, "beta": 108.81}, "sites": [["Na", "4a", 0, 0.0745, 0], ["Na", "4a", 0.2177, 0.2991, 0.6747], ["In", "4a", 0.0373, 0.4208, 0.3138], ["In", "4a", 0.3517, 0.0623, 0.0091], ["Ge", "4a", 0.2918, 0.2249, 0.2549], ["Se", "4a", 0.0179, 0.2761, 0.4847], ["Se", "4a", 0.2084, -0.0009, 0.8126], ["Se", "4a", 0.2128, 0.2552, 0.0622], ["Se", "4a", 0.2526, 0.458, 0.3461], ["Se", "4a", 0.4146, 0.1981, 0.6267], ["Se", "4a", 0.4891, 0.2309, 0.3007]], "relaxed_in": "PBEsol", "starting_structure": "a measured one from the Crystallography Open Database", "before_relaxation": {"space_group": "Cc", "cell": {"a": 12.707, "b": 8.116, "c": 12.76, "beta": 108.7}, "sites": [["Na", "4a", 0, 0.0736, 0], ["Na", "4a", 0.2173, 0.317, 0.6601], ["In", "4a", 0.0325, 0.4233, 0.3082], ["In", "4a", 0.3487, 0.0663, 0.0032], ["Ge", "4a", 0.2877, 0.2244, 0.2525], ["Se", "4a", 0.0147, 0.2762, 0.4789], ["Se", "4a", 0.208, 0.006, 0.8069], ["Se", "4a", 0.2128, 0.2582, 0.0606], ["Se", "4a", 0.2452, 0.4588, 0.341], ["Se", "4a", 0.4122, 0.1953, 0.6214], ["Se", "4a", 0.4817, 0.2344, 0.2987]]}}, "values": {"volume_Å3_per_atom": 28.55, "density_g_per_cm3": 4.35, "formation_energy_eV_per_atom": -0.656, "band_gap_eV": 1.35, "least_direct_gap_eV": 1.37, "magnetic_order": "none"}, "measured": ["Measured at an unlisted temperature: a = 12.707 Å, b = 8.116 Å, c = 12.760 Å and β = 108.70° (Zhou et al., Dalton Transactions, 2016; COD 7038848). The relaxed volume is 0.8% larger. In the measured cell, the relaxed fractional coordinates put every atom within 0.20 Å of its measured place."], "notes_on_the_results": {"notes": ["Relaxed Na₂In₂GeSe₆: space group Cc, 22 atoms in the primitive cell, 28.55 Å³ per atom, 4.35 g/cm³", "Neighbours: Na1 has 5 Se at 2.90 to 3.12 Å [distorted NaSe₅ trigonal bipyramid]. Na2 has 5 Se (4 at 2.87 to 3.06 and 1 at 3.74 Å) [1 more Se at 3.93 Å]. In1 and In2 have 4 Se at 2.57 to 2.63 Å [InSe₄ tetrahedron, angles 93 to 118°]. Ge has 4 Se at 2.35 to 2.38 Å [GeSe₄ tetrahedron, angles 103 to 119°]. Se1 and Se5 have 2 In at 2.57 to 2.59 Å (100 to 102° apart) and 2 Na at 2.87 to 2.90 Å. Se2 and Se3 have 1 Ge at 2.35 to 2.36 Å, 1 In at 2.61 to 2.63 Å (Ge–Se–In 97 to 102°) and 1 Na at 2.94 to 3.06 Å. Se4 has 1 Ge at 2.38 Å, 1 In at 2.63 Å and 2 Na at 2.89 and 3.12 Å. Se6 has 1 Ge at 2.37 Å, 1 In at 2.62 Å (Ge–Se–In 102°) and 2 Na at 2.98 and 3.74 Å. The shortest In–Ge distance is 3.71 Å, Na–Ge 3.76 Å and In–In 3.94 Å.", "DFT ends in this structure both from the starting structure and from a learned potential's guess.", "Formation energy: −0.656 eV per atom, from bcc Na (space group Im-3m), tetragonal In (space group I4/mmm), Ge (space group Fd-3m) and trigonal Se (space group P3_121).", "Magnetism: no moments survive from a start with parallel spins.", "Band gap (PBEsol): 1.35 eV, indirect, from a point near k = (0, 0.25, 0) to Γ. At their nearest, the two edges' k-points lie 0.19 Å⁻¹ apart. The least direct gap is 1.37 eV, at Γ. Here k is in the reciprocal axes of the conventional cell."]}, "run_times": {"this_calculation": ["The learned potential PET-MAD, first guess at the structure, which DFT may not use (22 atoms): 12 s on 4 vCPUs (AMD EPYC).", "PBEsol single point, 2 runs (22 atoms, 18 k-points, spin-polarised): 39 to 42 s each on 4 vCPUs (AMD EPYC).", "PBEsol single point (22 atoms, 75 k-points): 22 s on 16 vCPUs (AMD EPYC).", "PBEsol relaxation, 2 runs (22 atoms, 7 steps): 20 s (15 k-points) and 27 s (18 k-points) on 16 vCPUs (AMD EPYC).", "PBEsol single point with band energies (22 atoms, 18 k-points, bands at 50 k-points): 22 s on 16 vCPUs (AMD EPYC).", "PBEsol single point with band energies (22 atoms, 18 k-points, bands at 14 k-points): 30 s on 4 vCPUs (AMD EPYC).", "Together these used 32 vCPU-minutes."]}}